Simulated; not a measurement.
{"formula": "C11H15ClN4O2", "space_group": "P-1", "property": "refractive index and optical absorption", "method": {"name": "r²SCAN+rVV10 by independent particles, moved to HSE06's gap, without excitons, local fields, phonons or spin–orbit coupling", "program": "dft", "known_error": "In our tests on three crystals of molecules or rare-gas atoms the refractive index was 6 to 9% too high, partly because their relaxed cells are denser than the measured ones."}, "notes": ["Local fields, which are strong in a molecule or a molecular ion, would lower the index most along its bonds, and can halve the birefringence, though they hardly changed a carbonate's.", "The onsets rest on HSE06's gap, which is too narrow in such crystals, and leave out excitons, which lower a real edge and so take back much of that error, or reverse it. In our two tests, that gap lay 0.3 and 0.4 eV above the measured edge of absorption.", "Coordinates of k are in the reciprocal axes of the conventional cell.", "The remaining notes are on the crystal's structure and ground state.", "In a crystal of molecules, the gap in r²SCAN+rVV10 was typically 35 to 45% narrower than by G₀W₀ in our tests."], "values": {"refractive_index_at_long_wavelengths": 1.81, "electronic_permittivity": 3.32, "refractive_index_at_589_nm": 1.9, "refractive_index_at_589_nm_by_polarisation": {"at 50° from c": 1.57, "at 42° from c": 1.86, "at 29° from b": 2.28}, "birefringence_at_long_wavelengths": 0.51, "birefringence_at_589_nm": 0.71, "abbe_number": 8.9, "onset_of_direct_absorption_at_1_per_μm_eV": 3.11, "onset_above_band_gap_eV": 0.02, "onset_of_direct_absorption_at_10_per_μm_eV": 3.19, "direct_absorption_at_589_nm_per_μm": 0, "efficiency_of_an_ideal_solar_cell_0.5_μm_thick_by_direct_absorption_percent": 3.3}, "structure": {"cell": {"a": 5.029, "b": 9.362, "c": 12.948, "alpha": 73.23, "beta": 80.97, "gamma": 88.92}, "sites": [["C", "2i", 0.0133, 0.102, 0.2651], ["C", "2i", 0.0615, 0.9759, 0.35], ["C", "2i", 0.2527, 0.998, 0.4127], ["C", "2i", 0.2931, 0.7716, 0.1271], ["C", "2i", 0.3004, 0.2438, 0.3182], ["C", "2i", 0.2929, 0.6446, 0.2326], ["C", "2i", 0.3217, 0.4696, 0.863], ["C", "2i", 0.3289, 0.3441, 0.9679], ["C", "2i", 0.3989, 0.5029, 0.2068], ["C", "2i", 0.419, 0.6054, 0.6172], ["C", "2i", 0.4281, 0.2013, 0.9427], ["H", "2i", 0.0905, 0.6221, 0.28], ["H", "2i", 0.1303, 0.3263, 0.0186], ["H", "2i", 0.1498, 0.7443, 0.0795], ["H", "2i", 0.18, 0.4383, 0.8166], ["H", "2i", 0.2274, 0.6595, 0.6293], ["H", "2i", 0.222, 0.8732, 0.147], ["H", "2i", 0.2508, 0.573, 0.8798], ["H", "2i", 0.2607, 0.4666, 0.1617], ["H", "2i", 0.2871, 0.1637, 0.8988], ["H", "2i", 0.3082, 0.9042, 0.4766], ["H", "2i", 0.3805, 0.4872, 0.6299], ["H", "2i", 0.4194, 0.6789, 0.2831], ["H", "2i", 0.4331, 0.112, 0.0186], ["H", "2i", 0.4652, 0.3764, 0.0161], ["H", "2i", 0.4815, 0.3453, 0.4663], ["O", "2i", 0.0163, 0.7313, 0.4505], ["O", "2i", 0.2587, 0.1859, 0.6651], ["N", "2i", 0.0675, 0.1679, 0.6205], ["N", "2i", 0.1309, 0.2309, 0.2491], ["N", "2i", 0.3697, 0.1275, 0.3994], ["N", "2i", 0.408, 0.3781, 0.306], ["Cl", "2i", 0.1972, 0.9031, 0.8279]], "relaxed_in": "r²SCAN+rVV10", "starting_structure": "a measured one from the Crystallography Open Database"}, "ground_state": {"method": "r²SCAN+rVV10", "program": "dft", "energy_above_hull_meV_per_atom": 313, "magnetic_order": "none"}, "notes_on_the_results": {"notes": ["Every transition is moved up by 0.80 eV, which makes the least direct gap 3.10 eV, as in HSE06. That is also its band gap, to within 0.02 eV.", "The transition across r²SCAN+rVV10's least direct gap, at the zone-boundary point k = (0.5, −0.5, 0), is forbidden or nearly so: its Kane energy 2|p|²/m is under 0.01 eV. The first transition at that point whose mean Kane energy is 1 eV or more lies 0.09 eV higher. But absorption is strong just above that gap, so the transition across the least direct gap doesn't describe the edge.", "Some polarisation reaches 1 per μm at 3.10 eV, and at 4.30 eV all of them do, a spread of 1.20 eV. The first polarisation lies at 32° from b and the last at 50° from a, 84° apart. In between, the strongest absorption falls back to 0.04 per μm, at 3.77 eV.", "Up to 10 eV, the mean ε₂, smoothed by 0.1 eV, has 5 peaks, of which the lowest in energy and the most prominent are 5.6 at 3.5 eV, 1.5 at 5.3 eV, 1.7 at 5.8 eV and 1.1 at 7.6 eV.", "The mean indices, the absorption, its onsets and the efficiency are from n and k averaged over the three principal polarisations, whose permittivities are the eigenvalues of the complex tensor. The electronic permittivity is the mean of those eigenvalues in the static limit, and so needn't be the mean index squared.", "Sunlight (AM1.5G) offers 1.4 mA/cm² above the band gap of 3.09 eV, of which a film 500 nm thick on a mirror, with no reflection at its front, absorbs 1.3. With only the radiative loss of a perfect absorber with that gap, a film's efficiency would be 3.3%.", "At photon energies where a polarisation has a negative ε₁ and an ε₂ under 0.05, it reflects light and hardly absorbs it, so its k counts as zero in the absorption, the onsets and the efficiency."]}, "run_times": {"this_property": ["HSE06 single point with band energies (66 atoms, 20 k-points, bands at 6 k-points): 49 s on 32 vCPUs (Intel Xeon).", "r²SCAN+rVV10 single point with independent-particle optics (66 atoms, 36 k-points, 18-point k-mesh for the optics, 246 bands, k·p interpolation between the k-points): 59 s on 16 vCPUs (Intel Xeon).", "r²SCAN+rVV10 single point with independent-particle optics (66 atoms, 36 k-points, 1 k-point for the optics, 83 empty bands): 62 s on 16 vCPUs (Intel Xeon).", "Together these used 58 vCPU-minutes."]}}